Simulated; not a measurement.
{"formula": "KSrP", "space_group": "Pnma", "property": "relaxed structure and formation energy", "method": {"name": "r²SCAN+rVV10", "program": "dft"}, "notes": ["A learned potential took the relaxation's first steps, and DFT finished it. No distortion of lower symmetry was looked for, except any that an order of spins or orbitals brings, so the crystal may be unstable against one.", "The hull is built from a list of measured and predicted phases of these elements, in the same method. Most of those were relaxed by a learned potential and then loosely by DFT, which in a few left the potential's cell as it was.", "The formation energy is relative to bcc K, fcc Sr (ferromagnetic in r²SCAN+rVV10, unlike the real metal; the moments lower that metal by about 8 meV per Sr atom) and black P (measured enthalpies usually start from red P or else from white P, which lies higher).", "The gap in r²SCAN+rVV10 is typically 20 to 30% too narrow, by our tests."], "structure": {"cell": {"a": 10.328, "b": 5.214, "c": 7.466}, "sites": [["K", "4c", 0.0973, 0.25, 0.0407], ["Sr", "4c", 0.139, 0.25, 0.534], ["P", "4c", 0.3674, 0.25, 0.8031]], "relaxed_in": "r²SCAN+rVV10", "before_relaxation": {"source": "a calculated one from the Alexandria database", "space_group": "Pnma", "cell": {"a": 10.424, "b": 5.255, "c": 7.533}, "sites": [["K", "4c", 0.1001, 0.25, 0.044], ["Sr", "4c", 0.1379, 0.25, 0.5364], ["P", "4c", 0.367, 0.25, 0.805]]}}, "values": {"formation_energy_eV_per_atom": -0.902, "energy_above_hull_meV_per_atom": 27, "cohesive_energy_eV_per_atom": 3.04, "band_gap_eV": 1.64, "gap_is_direct": false, "least_direct_gap_eV": 1.7, "density_g_per_cm3": 2.61, "volume_Å3_per_atom": 33.5, "magnetic_order": "none", "dimensions_of_bonding": 3, "is_polar": false, "nearest_neighbours_Å": {"Sr–P": 3.06, "K–P": 3.28}, "neighbours": {"K": "4 P (2 at 3.28, 1 at 3.31 and 1 at 3.50 Å) and 2 K at 3.35 Å [KP₄, with angles of 100, 103, 105 and 121°]", "Sr": "4 P (1 at 3.06, 1 at 3.10 and 2 at 3.13 Å) [SrP₄ tetrahedron, angles 102 to 116°]", "P": "4 Sr (1 at 3.06, 1 at 3.10 and 2 at 3.13 Å) and 4 K (2 at 3.28, 1 at 3.31 and 1 at 3.50 Å) [distorted PSr₄K₄ cube]"}, "shortest_distances_of_other_pairs_Å": {"K–Sr": 3.71, "Sr–Sr": 3.91}, "lowest_mixture_of_other_formulas": [{"formula": "Sr5P4", "space_group": "Cmce", "share_of_atoms": 0.6, "formation_energy_eV_per_atom": -1.302, "structure_is_by_analogy": true}, {"formula": "K3P", "space_group": "P6_3/mmc", "share_of_atoms": 0.267, "formation_energy_eV_per_atom": -0.36, "structure_is_from": "the Materials Project"}, {"formula": "K", "share_of_atoms": 0.133}], "energy_above_that_mixture_meV_per_atom": -25}, "notes_on_the_results": {"notes": ["Through its 4 P, Sr shares edges with 2 Sr, and corners with 8 Sr (Sr–P–Sr 110 to 163°). That count leaves out K.", "The crystal lies 27 meV per atom above another structure of this formula, one from OQMD in space group Pnma too but with its atoms arranged differently. That structure has a formation energy of −0.930 eV per atom and 31.6 Å³ per atom, and is listed with 12 atoms in its primitive cell. On its own mesh of k-points, that structure's gap is 2.0 eV in r²SCAN+rVV10.", "No moments survive from a start with parallel spins.", "The band gap is indirect, from a point near k = (0, 0.47, 0) to Γ. The least direct gap lies at Γ. Here k is in the reciprocal axes of the conventional cell."], "on_the_method": {"known_error": "On compounds with a large volume per atom in our tests, it missed measured formation enthalpies by 0.06 eV per atom and volumes by 1.7% on average. Its competing phases and elements may have used any of our builds. Put on one zero, their energies agreed within 0.13 meV per atom in nine of ten, but about one magnetic run in fifty ended in another state."}}, "run_times": {"relaxation_and_ground_state": ["The learned potential PET-MAD, first guess at the structure, which DFT may not use (12 atoms): 20 s on 4 vCPUs (Intel Xeon).", "r²SCAN+rVV10 single point, 2 runs (12 atoms): 9 s (45 k-points, spin-polarised) and 29 s (96 k-points) on 4 vCPUs.", "r²SCAN+rVV10 relaxation (12 atoms, 45 k-points, 5 steps): 6 s on 16 vCPUs (AMD EPYC).", "r²SCAN+rVV10 single point with band energies (12 atoms, 45 k-points, bands at 52 k-points): 8 s on 16 vCPUs (AMD EPYC).", "r²SCAN+rVV10 single point with band energies, 2 runs (12 atoms, 45 k-points): 7 s (bands at 19 k-points) and 34 s (bands at 21 k-points) on 4 vCPUs.", "Together these used 10 vCPU-minutes."]}}